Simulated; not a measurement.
{"formula": "CrAl2", "space_group": "Cmcm", "property": "electric field gradients and quadrupole couplings", "method": {"name": "r²SCAN", "program": "dft", "known_error": "In our tests on 74 crystals, none a known magnet or with a U, 83 quadrupole couplings lay typically 10% from the measured ones, but small ones can be far off, and in four salts with nearly degenerate d orbitals Fe's Mössbauer splittings were mostly 1.6 to 3 times too large."}, "notes": ["The gradients are for atoms at rest. Vzz is the tensor's principal value of largest size. A coupling is the size of eQVzz/h, for the isotope's tabulated quadrupole moment Q (Stone, IAEA, INDC(NDS)-0833, 2021). A site's number counts its element's sites in the structure's order.", "The gradients are those of the magnetic state, whose order, uneven filling of the orbitals or slight distortion can give a site a gradient or an asymmetry that the structure's symmetry forbids. Where it makes a site's atoms differ, the largest is given. An NQR line leaves out the hyperfine field of that order, which would split it.", "The remaining notes are on the crystal's structure and ground state.", "r²SCAN puts the magnetic metals Cr, Fe and Co too low in energy beside many of their compounds, so one that has been made can seem unstable, most of all where that element is among its competing phases.", "r²SCAN can give a metal moments that are too large, or that the real one lacks, and can choose the wrong order."], "caution": "Some of these results are doubtful; see the notes after them.", "structure": {"cell": {"a": 3.135, "b": 13.035, "c": 4.146}, "sites": [["Cr", "4c", 0, 0.0937, 0.25], ["Al", "4c", 0, 0.4306, 0.25], ["Al", "4c", 0, 0.754, 0.25]], "relaxed_in": "r²SCAN", "starting_structure": "a calculated one from the Alexandria database"}, "values": {"sites": {"Cr": {"Vzz_1e21_V_per_m2": -1.12, "asymmetry": 0.42, "isotope": "53Cr", "quadrupole_coupling_size_MHz": 4.05, "highest_NQR_line_MHz": 2.08}, "Al1": {"Vzz_1e21_V_per_m2": -1.49, "asymmetry": 0.76, "Vzz_axis": "along c", "isotope": "27Al", "quadrupole_coupling_size_MHz": 5.27, "highest_NQR_line_MHz": 1.45}, "Al2": {"Vzz_1e21_V_per_m2": 0.93, "asymmetry": 0.98, "isotope": "27Al", "quadrupole_coupling_size_MHz": 3.29, "highest_NQR_line_MHz": 0.872}}}, "ground_state": {"method": "r²SCAN", "program": "dft", "energy_above_hull_meV_per_atom": 84, "magnetic_order": "antiferromagnetic"}, "notes_on_the_results": {"notes": ["By Löwdin's projections, Al1's p orbital along the axis of Vzz holds 0.81 electrons, and the two across it 0.73 each on average; Al2's p orbital along the axis of Vzz holds 0.69 electrons, and the two across it 0.77 each on average. These counts move charge from anions to cations, so they compare only between sites with like neighbours, and to about 0.03 electron. In our tests an imbalance of under 0.2 electron followed the gradient poorly.", "At Cr, a coarser mesh of k-points may change the gradient by up to a quarter, or by 0.04 × 10²¹ V/m² where it is small.", "Where the asymmetry is near 1, Vzz's sign and axis say little.", "The remaining notes are on the crystal's structure and ground state.", "Another structure of this formula, one from Alexandria in space group Pnma, lies 19 meV per atom below the crystal."]}, "run_times": {"this_property": ["r²SCAN single point with electric field gradients, 2 runs (12 atoms, spin-polarised): 11 s (1,144 k-points) and 14 s (540 k-points) on 16 vCPUs.", "r²SCAN single point (12 atoms, 540 k-points, spin-polarised): 16 s on 16 vCPUs (Intel Xeon).", "Together these used 11 vCPU-minutes."]}}